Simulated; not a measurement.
{"step": "Mo(Cp)* → Mo* + (Cp)*", "abbreviations": {"Cp": "cyclopentadienyl, C5H5"}, "face": "Mo(110)", "about": "Part of a network of reactions for the thermal atomic layer deposition of Mo on itself. The slab was cut from the crystal at rev-vdW-DF2's lattice (a = 3.149 Å), and is 6.7 Å thick, with its lowest 50% of atoms held. In rev-vdW-DF2's tests of this slab with Cl, CO and an adatom, a finer k-mesh than the energies' moved an energy of adsorption by up to 0.03 eV (1.5%), a wider cell (where the site was the same) by 0.02 eV (0.8%), and more held layers by 0.02 eV (0.9%), where the percentages are of those energies' mean size. ", "method": "Plane-wave PAW DFT in our DFT code. rev-vdW-DF2 made the structures and vibrations, from starts that learned potentials proposed, and r²SCAN+rVV10, optB88-vdW and RPBE are single points on those structures. optB88-vdW is close kin to rev-vdW-DF2, so their agreement shows little, and RPBE has no dispersion, so it binds large fragments too weakly. A star marks what is adsorbed. Each fragment is alone in its cell on a clean face, where a film that grows is crowded and rough. Energies are electronic, with no zero-point energy unless they say so. The slab is Mo64, with its lowest 32 atoms held, in a cell of 1.12 nm² by 22.5 Å, with a dipole correction. Its k-mesh is 2×2 shifted for structures and 3×3 for energies, which are extrapolated from a Gaussian smearing of 0.2 eV. Each energy had a search for lower electronic states. rev-vdW-DF2's also tested for a magnet, and the other methods have spin only where it found one. Wavenumbers are with the slab held still, so by the reduced mass the stretch of a bond to one of its atoms is too low, by up to about half where that atom is much the lighter. Reactants and products are each at their lowest found, and apart, from runs that aren't among those timed here. Atoms count as bonded within 1.22 times the sum of their covalent radii plus 0.1 Å, and hollows of different stacking aren't told apart.", "search": "The learned potential PET-MAD began 32 scans, and refined the lowest, which it also tried at 24 other places. Another learned potential climbed from 32 copies of the lowest tops. DFT tried 2 of the lowest paths, and a lower one may exist. Moves between sites and conformers are taken to be faster than the step. One calculator jumped between all these structures, which is the likely cause of any warning on its trajectory's energy.", "known_errors": ["Against 15 barriers of small molecules on Ru, Rh, Ir and NiAl, derived from measurements (three are those of functionals that match molecular beams, one of them RPBE), the mean absolute error was 0.41 eV (46% of the mean size) in rev-vdW-DF2, 0.50 (55%) in r²SCAN+rVV10, 0.35 (39%) in optB88-vdW and 0.16 (18%) in RPBE. On average rev-vdW-DF2 put the 7 from the gas 0.56 eV (77%) too low, the 5 splittings on the surface 0.29 eV (31%) too low and the 3 recombinations 0.28 eV (22%) too high. In rev-vdW-DF2, 29 differences between them of over 0.2 eV (0.87 on average) were 58% off, and 86% had the right sign. So rev-vdW-DF2 missed our pass mark (0.2 eV and 25%, with differences under 50% off and 85% right in sign). RPBE met it. Trends between faces are barely tested. No measured case had a halogen, a precursor or a large ligand, or was on Mo or a silicide.", "In all 26 whole reactions that were checked against tabulated enthalpies (of metal halides, carbonyls and RuO₄), all four methods put the way from the gaseous precursor to the film too far uphill, by a mean 1.6 to 1.9 eV a molecule (47% to 57% of the mean size). Their spread doesn't show this error, and how it's shared among the steps is unknown.", "A random 162 steps were searched again on PET-MAD alone, about three times as hard and from another seed. In rev-vdW-DF2 its top was over 0.1 eV lower (about 14% of a typical barrier) in 24, and that much higher in 11. Only 10 of the lower ones were converged saddles that lead to the products, and those were at most 0.5 eV lower.", "As a test of the program alone, VASP made r²SCAN+rVV10 single points on the same structures for 1099 steps of smaller fragments without spin. Its barriers differed from our DFT code's by a mean 0.004 eV (0.6% of their mean size), and by at most 0.03."], "outcome": "The top is a saddle that was converged on DFT's forces, with a negative curvature along its mode. DFT relaxations from its two sides gave the structures before and after it. Those could stop at 0.05 eV/Å, so either may be a shelf and no true minimum.", "top_above_the_reactants_eV": {"rev-vdW-DF2": 0.15, "r²SCAN+rVV10": 0.18, "optB88-vdW": 0.11, "RPBE": 0.11, "range": "0.07 eV, 51% of their mean size (0.07 eV without RPBE)"}, "reaction_energy_eV": {"rev-vdW-DF2": -0.03, "r²SCAN+rVV10": -0.05, "optB88-vdW": -0.07, "RPBE": -0.12, "range": "0.09 eV, of values near zero (0.04 eV without RPBE)", "signs": "too near zero to tell"}, "rates": {"about": "By transition-state theory, at kT/h over the highest in free energy of the top and the two sides, with no tunnelling, diffusion or count of equivalent paths. Where two fragments meet, a constant is per site, and is to be multiplied by both coverages. The adsorbate's atoms vibrate harmonically on a rigid slab, with imaginary modes and those under 50 cm⁻¹ raised to that, which understates the entropy of what is loosely bound.", "°C": [200, 300, 400], "forward": {"rev-vdW-DF2_zero_point_change_to_the_top_eV": 0.01, "rev-vdW-DF2_prefactor_over_the_top_at_300_°C_per_s": "5.1e+12", "log10_rate_constant_per_s": {"rev-vdW-DF2": [11.0, 11.3, 11.5], "r²SCAN+rVV10": [10.7, 11.1, 11.3], "optB88-vdW": [11.4, 11.7, 11.8], "RPBE": [11.4, 11.6, 11.8], "range": [0.7, 0.6, 0.5], "range_without_RPBE": [0.7, 0.6, 0.5]}}, "backward": {"rev-vdW-DF2_zero_point_change_to_the_top_eV": -0.02, "rev-vdW-DF2_prefactor_over_the_top_at_300_°C_per_s": "3.5e+12", "log10_rate_constant_per_s": {"rev-vdW-DF2": [10.8, 11.1, 11.3], "r²SCAN+rVV10": [10.3, 10.7, 11.0], "optB88-vdW": [10.8, 11.1, 11.4], "RPBE": [10.3, 10.7, 11.0], "range": [0.5, 0.4, 0.4], "range_without_RPBE": [0.5, 0.4, 0.4]}}}, "in_rev-vdW-DF2": {"apart": {"Mo(Cp)*": "Mo to 4 Mo; C to 1 Mo; C to 2 Mo (×4)", "Mo*": "Mo to 4 Mo", "(Cp)*": "C to 2 Mo (×4); C to 1 Mo"}, "along_the_path": {"before": {"eV_against_the_top_on_the_structures_mesh": -0.15, "parting_Mo1–C2_Å": 2.57, "bonded": "Mo to 4 Mo; C to 1 Mo; C to 2 Mo (×4)"}, "top": {"eV_against_the_top_on_the_structures_mesh": 0.0, "parting_Mo1–C2_Å": 3.27, "bonded": "Mo to 4 Mo; C to 1 Mo (×2); C to 2 Mo (×3)"}, "after": {"eV_against_the_top_on_the_structures_mesh": -0.12, "parting_Mo1–C2_Å": 3.7, "bonded": "Mo to 4 Mo; C to 2 Mo (×4); C to 1 Mo"}}, "at_the_top": {"bonds_to_the_slab_Å": {"Mo1–Mo(s)": [2.38, 2.39, 2.76, 2.83], "C2–Mo(s)": [2.34], "C4–Mo(s)": [2.28], "C6–Mo(s)": [2.42, 2.43], "C8–Mo(s)": [2.32, 2.49], "C10–Mo(s)": [2.35, 2.54]}, "own_bonds_Å": {"C2–C4": 1.46, "C4–C6": 1.46, "C6–C8": 1.49, "C2–C10": 1.46, "C8–C10": 1.51}, "bader_charge_e": -1.09, "bader_charges_e": {"Mo1": -0.1, "C2": -0.17, "C4": -0.18, "C6": -0.27, "C8": -0.28, "C10": -0.25}, "work_function_eV": {"clean": 4.84, "with_it": 3.99}, "d_band_centre_of_the_bonded_atoms_when_clean_eV": -0.21, "largest_move_of_a_slab_atom_Å": 0.24, "wavenumbers_cm-1": "83i 57 133 136 150 236 249 286 327 497 547 650 682 713 736 776 842 875 892 908 950 996 1024 1183 1207 1247 1295 1307 2973 3020 3031 3062 3096", "structure_Å": "Mo1 0.00 0.00 1.82; C2 -2.38 2.17 2.37; H3 -1.59 1.80 3.04; C4 -2.66 3.60 2.32; H5 -2.04 4.34 2.81; C6 -4.09 3.79 2.10; H7 -4.59 4.65 2.55; C8 -4.74 2.45 2.04; H9 -5.63 2.25 2.64; C10 -3.62 1.44 2.14; H11 -3.80 0.49 2.64; Mo(s) -0.99 -1.24 0.04; Mo(s) -1.95 1.30 0.23; Mo(s) 1.76 -1.25 0.10; Mo(s) 0.83 1.34 0.03; Mo(s) -2.77 3.94 0.06; Mo(s) -5.50 3.87 0.14; Mo(s) -4.61 1.34 0.00"}}, "notes_on_the_results": {"doubts": ["Mo(Cp)* has a ring that lies on the slab, and holds its Mo by only one carbon, so it's well on the way to splitting."]}, "run_times": ["a search for a fragment's poses with the learned potential PET-MAD (75 atoms): 452 s on 16 vCPUs (AMD EPYC).", "a search for a step's saddles with the learned potential PET-MAD (75 atoms): 619 s on 16 vCPUs (AMD EPYC).", "rev-vdW-DF2 search for a saddle and its ends in our DFT code, with the learned potential PET-MAD choosing the steps (75 atoms): 599 s on 16 vCPUs (AMD EPYC).", "rev-vdW-DF2 relaxation of a slab in our DFT code (64 atoms): 29 s on 16 vCPUs (AMD EPYC).", "rev-vdW-DF2 single point on a slab in our DFT code, with a search for lower electronic states, 3 runs (64 to 75 atoms): 19 to 313 s each on 16 vCPUs (AMD EPYC).", "r²SCAN+rVV10 single point on a slab in our DFT code, with a search for lower electronic states, 2 runs (64 to 75 atoms): 123 to 175 s each on 16 vCPUs (AMD EPYC).", "optB88-vdW single point on a slab in our DFT code, with a search for lower electronic states, 2 runs (64 to 75 atoms): 37 to 59 s each on 16 vCPUs (AMD EPYC).", "RPBE single point on a slab in our DFT code, with a search for lower electronic states, 2 runs (64 to 75 atoms): 32 to 59 s each on 16 vCPUs (AMD EPYC).", "searches for saddles and their ends with a learned potential, and not DFT (75 atoms): 17 s on one shared H100.", "rev-vdW-DF2 force constants of an adsorbate by finite differences in our DFT code, 2 runs (75 atoms): 496 to 719 s each on 16 vCPUs (AMD EPYC)."]}